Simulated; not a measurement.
{"formula": "AgGaTe2", "space_group": "I-42d", "property": "the optical frequencies, with the atoms that move in each", "method": {"name": "lattice dynamics at Γ, starting from the crystal as relaxed in PBEsol", "program": "our DFT code", "run_in": "PBEsol", "as_run": ["Our DFT code calculated the vibrations at Γ by perturbation theory in PBEsol, for the relaxed crystal."], "in_general": "The harmonic frequencies at the zone centre of the primitive cell are calculated in the ground state's own method and magnetic order, for a metal or an insulator. They leave out the longitudinal shift, anharmonicity and the rest of the zone, so they can't show that a crystal is stable. Against 15 or more crystals' measurements, r²SCAN's and HSE06's highest frequency was typically 2 or 3% off, more if soft. Our DFT code gives the force constants, or VASP the forces on displaced atoms, from which our own scripts take them. The scripts impose the crystal's symmetry and the acoustic sum rule, and find the modes."}, "notes": ["Our DFT code calculated the vibrations at Γ by perturbation theory in PBEsol, for the relaxed crystal."], "values": {"lowest_optical_vibration_at_Γ_in_cm⁻¹": 31, "highest_vibration_at_Γ_without_the_longitudinal_shift_in_cm⁻¹": 200}, "structure": {"cell": {"a": 6.272, "c": 12.132}, "sites": [["Ag", "4a", 0, 0, 0], ["Ga", "4b", 0, 0, 0.5], ["Te", "8d", 0.2636, 0.25, 0.125]], "relaxed_in": "PBEsol", "starting_structure": "a measured one from the Crystallography Open Database"}, "notes_on_the_results": {"notes": ["Optical vibrations at Γ in cm⁻¹, each with the element that has the largest share of its kinetic energy: 31 (×2, 51% Ag), 53 (39% Te), 59 (57% Ag), 64 (×2, 52% Te), 119 (×2, 65% Ag), 127 (100% Te), 128 (100% Te), 132 (43% Ag), 137 (100% Te), 140 (59% Te), 144 (×2, 57% Te), 193 (×2, 60% Ga), 194 (57% Ga), 200 (75% Ga), 200 (×2, 74% Ga). In a polar crystal these are the transverse frequencies.", "Each element's frequency in cm⁻¹, if one of its atoms moved in every primitive cell, all in step, with the other atoms held, as a root mean square over sites and directions: Ag 97, Ga 166 and Te 124. The root mean square of all the frequencies at Γ, with the three acoustic ones as zero, is 130 cm⁻¹."]}, "run_times": {"this_calculation": ["Our DFT code, PBEsol DFPT Γ-point phonons with their ground state, 2 runs (8 atoms): 58 s (144 k-points) and 8.4 min (800 k-points) on 16 vCPUs (AMD EPYC)."]}}